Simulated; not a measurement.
{"formula": "ZnGeO3", "space_group": "Pnma", "property": "relaxed structure and formation energy", "method": {"name": "r²SCAN", "program": "dft", "known_error": "On oxides and halides in our tests, it missed measured formation enthalpies by 0.07 eV per atom and volumes by 1% on average. Its competing phases and elements may have used any of our builds. Put on one zero, their energies agreed within 0.13 meV per atom in nine of ten, but about one magnetic run in fifty ended in another state."}, "notes": ["A learned potential took the relaxation's first steps, and DFT finished it. No distortion of lower symmetry was looked for, except any that an order of spins or orbitals brings, so the crystal may be unstable against one.", "The hull is built from a list of measured and predicted phases of these elements, in the same method. Most of those were relaxed by a learned potential and then loosely by DFT, which in a few left the potential's cell as it was.", "A label such as O1 counts that element's sites, in the structure's order.", "The formation energy is relative to hcp Zn, diamond Ge and O₂ molecules.", "The gap in r²SCAN is typically 20 to 30% too narrow, by our tests."], "structure": {"cell": {"a": 5.073, "b": 7.314, "c": 4.992}, "sites": [["Zn", "4c", 0.0393, 0.25, 0.4951], ["Ge", "4a", 0, 0, 0], ["O", "4c", 0.4419, 0.25, 0.6142], ["O", "8d", 0.191, 0.5608, 0.6849]], "relaxed_in": "r²SCAN", "before_relaxation": {"source": "a calculated one from the Materials Cloud three-dimensional crystals database, as copied in the data set Massive Atomic Diversity", "space_group": "Pnma", "cell": {"a": 5.072, "b": 7.339, "c": 5.008}, "sites": [["Zn", "4c", 0.0391, 0.25, 0.496], ["Ge", "4a", 0, 0, 0], ["O", "4c", 0.4381, 0.25, 0.615], ["O", "8d", 0.1897, 0.5617, 0.6835]]}}, "values": {"formation_energy_eV_per_atom": -1.673, "energy_above_hull_meV_per_atom": 100, "cohesive_energy_eV_per_atom": 4.45, "band_gap_eV": 2.76, "gap_is_direct": true, "least_direct_gap_eV": 2.76, "density_g_per_cm3": 6.67, "volume_Å3_per_atom": 9.26, "magnetic_order": "none", "dimensions_of_bonding": 3, "is_polar": false, "nearest_neighbours_Å": {"Ge–O": 1.87, "Zn–O": 2.01}, "neighbours": {"Zn": "8 O (4 at 2.01 to 2.13 and 4 at 2.49 to 2.58 Å) [2 more O at 3.08 to 3.09 Å]", "Ge": "6 O (2 at 1.87, 2 at 1.90 and 2 at 1.94 Å) [GeO₆ octahedron, angles 87 to 93°]", "O1": "2 Ge at 1.94 Å and 2 Zn at 2.01 and 2.13 Å", "O2": "2 Ge at 1.87 and 1.90 Å and 3 Zn (1 at 2.02, 1 at 2.49 and 1 at 2.58 Å)"}, "shortest_distances_of_other_pairs_Å": {"Zn–Ge": 2.97, "Zn–Zn": 3.52, "Ge–Ge": 3.56}, "lowest_mixture_of_other_formulas": [{"formula": "Zn2GeO4", "space_group": "P4_122", "share_of_atoms": 0.7, "formation_energy_eV_per_atom": -1.753, "structure_is_from": "Alexandria"}, {"formula": "GeO2", "space_group": "P4_2/mnm", "share_of_atoms": 0.3, "formation_energy_eV_per_atom": -1.818, "structure_is_from": "the Materials Project"}], "energy_above_that_mixture_meV_per_atom": 100}, "notes_on_the_results": {"notes": ["Through its 8 O, Zn shares faces with 2 Ge, edges with 4 Zn and 4 Ge, and corners with 6 Zn and 2 Ge. Through its 6 O, Ge shares faces with 2 Zn, edges with 4 Zn, and corners with 2 Zn and 6 Ge (Ge–O–Ge 141°).", "Another structure of this formula, one from the Materials Project in space group R-3, lies 84 meV per atom below the crystal. That structure has a formation energy of −1.757 eV per atom and 9.9 Å³ per atom, and is listed with 10 atoms in its primitive cell. On its own mesh of k-points, that structure's gap is 3.2 eV in r²SCAN. The Materials Project or the COD lists a sample in that space group.", "The Zn₂GeO₄ in the mixture lies 8 meV per atom below a measured form, which is in space group R-3 (COD 9014631).", "No moments survive from a start with parallel spins.", "The band gap is direct, at Γ."]}, "run_times": {"relaxation_and_ground_state": ["r²SCAN single point, 2 runs (20 atoms): 17 s (216 k-points) and 30 s (72 k-points, spin-polarised) on 4 vCPUs (Intel Xeon).", "r²SCAN relaxation (20 atoms, 72 k-points, 5 steps): 14 s on 4 vCPUs (Intel Xeon Platinum 8488C).", "r²SCAN single point with band energies (20 atoms, 72 k-points, bands at 90 k-points): 6 s on 16 vCPUs (AMD EPYC).", "r²SCAN single point with band energies (20 atoms, 72 k-points, bands at 4 k-points): 10 s on 4 vCPUs (Intel Xeon 6975P-C).", "Together these used 6.3 vCPU-minutes."]}}